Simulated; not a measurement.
{"material": "amorphous La₂O₃", "defect": "Ga in place of La", "method": "These results are calculated by density functional theory, in the hybrid HSE06 unless a key names another functional. The film is modelled by 6 periodic cells, with no surface, which were chosen from 9 for a low energy and a wide gap. First the learned potential PET-MAD-S 1.6 quenched them from the melt at about 400 K/ps, with springs to keep hot anions from pairing. r²SCAN then aged each by keeping whichever of over 100 local disturbances lowered it, and r²SCAN+rVV10 relaxed it to zero stress. Plain r²SCAN then relaxed its atoms once more. Each site is a random La atom of a cell. The film only relaxes about the defect, and isn't melted or annealed with it, so an impurity that was there during growth may be bonded otherwise. Our plane-wave PAW DFT code relaxed each charge at fixed volume and spin, first in r²SCAN (500 eV) from distorted starts and from the neighbouring charges' structures, and then in HSE06 (450 eV) from the best of those, at Γ. Spin–orbit coupling and zero-point motion are left out. Charged cells have Kumagai and Oba's correction, and vertical levels that of Gake et al., both in our own code, with the film's dielectric constants from perturbation theory in r²SCAN, at Γ in one to three of its cells.", "known_error": "In our tests, mostly on vacancies, H and main-group guests in oxides and nitrides, a site's thermodynamic level in HSE06 moved by 0.05 eV in VASP at the same structures (root mean square), by 0.2 in a cell four times as large, and by 0.2 with 60% more starts, which moved a mean of six sites by 0.1. Most hardly moved, and a few by 1 eV or more. Those starts moved HSE06's vertical levels by 0.4 eV, and formation energies in both HSE06 and r²SCAN by 0.2, apart from two sites in Si₃N₄. Where we compared them, HSE06's gaps of such cells lay from about 1.5 eV under measured ones (SiO₂ and AlN) to about 1 over (Nb₂O₅), so whether a level near an edge is in a real film's gap isn't settled.", "check_against_measurements": "In HSE06, eleven vertical levels in amorphous oxides were 0.9 eV from measured absorption, photoemission and detrapping energies (root mean square), which misses our bar of 0.6, though an absorption also has the attraction that these leave out. The error in a change was 1.2 eV, against 2.1 for predicting none. HSE06's thermodynamic levels in two silicate glasses failed against redox potentials in melts: under 80% of pairs were in order, and changes were worse than predicting none. A melt compensates each charge and these cells don't, and the errors follow the defect's charge, by about 1 eV for each unit.", "definitions": "A level is the Fermi level at which two relaxed charges are equal in energy, whatever barrier lies between them. A vertical level keeps the atoms of its first charge, and has no attraction between electron and hole. Each method's edges are its own highest filled and lowest empty levels of the same cell with nothing added. They can be tail states, and they and the film's own traps can lie on the miscoordinated atoms that a fast quench leaves. U is the level at which a charge gains an electron less that at which it loses one. It is given only at sites where every carrier is on or beside the defect, and the spin on the Ga changes in both steps with no bond between anions made or broken, so its mean needn't be the difference of the mean levels. A carrier counts as spread if under about half of it lies in a sphere of 15 atoms' volume. So small a cell can't hold a shallow, hydrogen-like state. A state with no unpaired electron is spin-restricted. Each method has its own state of each charge, which is the lowest that it found, except that one with a spread carrier has to be 0.7 eV lower to count, and one with a carrier trapped elsewhere 0.5 eV. Charges that weren't tried can be lower, as the film itself can trap further carriers. A bond is any contact within 0.45 Å of the covalent radii's sum that no third atom bridges at over 80°. Formation energies have the Fermi level at the method's own valence edge, and exchange atoms with α-Ga and double hcp La. They leave out what the glass itself gained, where undoing the defect shows a gain. If the Ga held all the change, its formal valence would be the charge plus 3. An atom's spin or share is that in its Voronoi cell.", "charges_tried": ["+1", "0", "−1", "−2"], "site": "4 of 6", "place_angstrom": [10.27, 7.35, 11.23], "bonds_of_the_La_that_was_there_in_r2scan": "O at 2.40, O at 2.40, O at 2.41, O at 2.45, O at 2.48, O at 2.53, O at 3.10 Å", "the_host_cells_atoms_by_number_of_bonds_in_r2scan": {"La": {"5": 1, "6": 29, "7": 12}, "O": {"3": 2, "4": 48, "5": 13}}, "structure_before_relaxing_made_from_the_r2scan_host": {"lattice_angstrom": [[11.757, 0.444, 0.135], [0.454, 12.668, -0.64], [0.139, -0.635, 12.331]], "positions_angstrom": {"La1": [8.71, 5.43, 1.19], "La2": [9.55, 11.95, 7.87], "La3": [7.86, 2.36, 2.75], "La4": [1.95, 3.36, 6.98], "La5": [11.93, 8.4, 2.04], "La6": [4.25, 1.99, 0.21], "La7": [7.84, 1.66, 11.31], "La8": [10.74, 0.7, 5.07], "La9": [5.92, 7.7, 11.26], "La10": [7.96, 8.59, 8.49], "La11": [1.58, 0.22, 9.69], "La12": [5.89, 8.88, 5.01], "La13": [4.77, 3.44, 4.09], "La14": [8.48, 4.96, 9.33], "La15": [11.64, 6.86, 7.69], "La16": [9.58, 9.23, 5.08], "La17": [0.75, 4.05, 10.49], "La18": [1.77, 1.39, 3.23], "La19": [6.97, 2.6, 7.31], "La20": [8.02, 5.66, 5.15], "La21": [7.64, 12.29, 4.85], "La22": [2.16, 4.77, 1.53], "La23": [5.25, -0.96, 9.1], "La24": [11.74, 10.65, 10.45], "La25": [5.3, 6.48, 2.18], "La26": [1.14, 10.42, 6.13], "La27": [3.4, 10.69, 11.77], "La28": [4.45, 4.34, 10.56], "La29": [5.99, 12.09, 1.92], "La30": [3.02, 10.23, 2.89], "La31": [3.41, 8.79, 8.27], "La32": [8.03, 10.83, 11.3], "La33": [2.44, 7.03, 4.78], "La34": [10.4, 11.67, 1.53], "La35": [8.1, 8.89, 1.88], "La36": [10.56, 2.59, 7.92], "La37": [-0.41, 4.47, 4.18], "La38": [3.42, 0.09, 6.18], "La39": [2.16, 7.85, -0.99], "La40": [11.33, 1.46, 12.9], "La41": [5.42, 6.02, 7.64], "O42": [1.22, 5.28, 5.9], "O43": [2.26, 9.37, 10.19], "O44": [12.27, 3.6, 2.28], "O45": [11.42, 0.79, 2.72], "O46": [8.13, 8.54, 11.21], "O47": [9.83, 7.42, 1.35], "O48": [8.14, 11.16, 1.25], "O49": [3.04, 2.19, 5.17], "O50": [7.15, 7.37, 3.6], "O51": [9.23, 4.46, 3.45], "O52": [9.61, 6.99, 8.87], "O53": [2.68, 3.68, -0.59], "O54": [0.21, 11.49, 8.22], "O55": [11.57, 2.82, 5.55], "O56": [4.14, 5.89, 12.44], "O57": [7.67, 10.12, 3.98], "O58": [8.8, 4.18, 7.06], "O59": [11.78, 2.26, 10.63], "O60": [3.45, 11.12, 7.32], "O61": [9.78, 4.99, 11.3], "O62": [6.14, 4.03, 8.84], "O63": [3.19, -0.22, 2.12], "O64": [0.87, 6.11, 3.08], "O65": [4.05, 6.95, 9.64], "O66": [11.14, 9.86, 0.01], "O67": [1.39, 9.01, 4.0], "O68": [4.2, 7.62, 6.37], "O69": [7.09, 7.39, 6.56], "O70": [13.69, 14.31, 7.12], "O71": [5.5, 10.52, 0.1], "O72": [5.76, 9.51, 9.17], "O73": [6.49, 4.34, 2.66], "O74": [6.12, 1.35, 4.09], "O75": [7.22, -0.28, 10.12], "O76": [0.99, 5.61, 12.44], "O77": [6.4, 1.03, 0.96], "O78": [5.87, 2.76, 11.55], "O79": [8.88, 1.02, 6.71], "O80": [3.78, -0.25, 10.81], "O81": [12.29, 7.08, 9.96], "O82": [5.61, 0.5, 7.2], "O83": [6.84, 6.63, 9.42], "O84": [1.34, 8.31, 6.98], "O85": [6.98, 7.05, 0.62], "O86": [3.42, 2.74, 2.22], "O87": [8.81, 0.43, 3.86], "O88": [9.71, -0.54, 12.38], "O89": [10.12, 6.95, 5.48], "O90": [10.69, 11.2, 5.74], "O91": [6.01, 4.39, 5.95], "O92": [0.95, -0.69, 11.87], "O93": [3.63, 5.39, 3.43], "O94": [8.66, 2.35, 9.26], "O95": [4.29, 8.31, 3.43], "O96": [7.96, 10.53, 6.83], "O97": [9.0, 3.03, 0.78], "O98": [5.02, 11.23, 4.12], "O99": [2.27, 9.46, 0.83], "O100": [10.22, 9.7, 2.94], "O101": [9.67, 10.15, 9.38], "O102": [11.62, 4.51, 8.41], "O103": [2.73, 4.11, 9.02], "O104": [1.92, 11.98, 4.32], "Ga105": [10.27, 7.35, 11.23]}}, "gap_in_hse06_ev": 4.81, "gap_in_r2scan_ev": 3.78, "levels": [{"charges": "+1/0", "above_valence_edge_in_hse06_ev": 0.81, "below_conduction_edge_in_hse06_ev": 4.0, "above_valence_edge_in_r2scan_ev": 0.21, "notes_on_hse06": ["Here a carrier lies mainly on the film's atoms beyond the defect's first neighbours at charge +1, in a trap that the film has anyway or that the defect made."]}, {"charges": "0/−1", "above_valence_edge_in_hse06_ev": 4.45, "below_conduction_edge_in_hse06_ev": 0.37, "above_valence_edge_in_r2scan_ev": 3.6}, {"charges": "−1/−2", "above_valence_edge_in_hse06_ev": 2.29, "below_conduction_edge_in_hse06_ev": 2.52, "above_valence_edge_in_r2scan_ev": 1.68}, {"charges": "0/−2", "above_valence_edge_in_hse06_ev": 3.37, "below_conduction_edge_in_hse06_ev": 1.44, "above_valence_edge_in_r2scan_ev": 2.64}], "vertical_levels": [{"from_charge": "−1", "to_charge": "0", "above_valence_edge_in_hse06_ev": 1.53, "below_conduction_edge_in_hse06_ev": 3.28}, {"from_charge": "−1", "to_charge": "−2", "above_valence_edge_in_hse06_ev": 4.2, "below_conduction_edge_in_hse06_ev": 0.62}, {"from_charge": "−2", "to_charge": "−1", "above_valence_edge_in_hse06_ev": 1.22, "below_conduction_edge_in_hse06_ev": 3.59}], "u_by_charge_in_hse06_ev": {"−1": -2.16}, "gained_by_the_glass_itself_in_hse06_ev": 0.59, "gained_by_the_glass_itself_in_r2scan_ev": 0.23, "states_in_hse06": [{"charge": "+1", "unpaired_electrons": 1, "carriers": "some trapped elsewhere in the film", "lowest_of_the_charges_tried_at_fermi_levels": "below 0.81 eV", "formation_energy_in_r2scan_ev": 2.12, "correction_included_in_hse06_ev": -0.02, "bonds_of_the_added_Ga": "O at 1.81, O at 1.84, O at 1.86, O at 1.87 Å", "atoms_with_most_spin": [{"atom": "O93", "spin": 0.58, "from_the_added_atom_angstrom": 8.6, "bonds": "La at 2.50, La at 2.50, La at 2.56, La at 2.78 Å"}, {"atom": "O64", "spin": 0.39, "from_the_added_atom_angstrom": 7.4, "bonds": "La at 2.40, La at 2.47, La at 2.51, La at 2.51 Å"}], "other_minima": [{"uncorrected_energy_over_this_in_hse06_ev": 0.33, "unpaired_electrons": 1}, {"uncorrected_energy_over_this_in_hse06_ev": 0.42, "unpaired_electrons": 1}, {"uncorrected_energy_over_this_in_hse06_ev": 0.75, "unpaired_electrons": 1}], "unpaired_electrons_tried_in_either_method": [1], "starts": {"HSE06": 4, "r²SCAN": 18}, "largest_force_ev_per_angstrom": 0.032, "relaxed_positions_of_atoms_that_moved_over_0.15_angstrom": {"La1": [7.56, 5.49, 0.72], "La2": [9.92, 12.31, 7.94], "La4": [2.18, 3.09, 7.07], "La5": [11.17, 7.69, 2.21], "La6": [4.78, 2.24, -0.14], "La7": [8.05, 2.47, 10.68], "La9": [6.13, 8.31, 10.97], "La10": [7.6, 8.97, 7.54], "La11": [1.75, 1.19, 10.17], "La12": [5.23, 9.1, 4.97], "La13": [4.7, 3.55, 3.68], "La14": [8.21, 5.85, 9.02], "La15": [12.19, 7.01, 8.15], "La16": [10.39, 9.01, 5.29], "La17": [-0.53, 4.22, 10.78], "La18": [1.87, 1.24, 3.17], "La19": [6.97, 2.5, 6.52], "La20": [7.86, 5.84, 4.49], "La21": [7.87, 11.84, 5.06], "La22": [1.86, 4.41, 1.02], "La23": [5.24, -0.63, 9.04], "La24": [12.0, 10.96, 10.55], "La25": [4.34, 7.37, 1.75], "La26": [1.45, 10.75, 6.4], "La27": [3.58, 10.93, 11.68], "La28": [4.2, 4.7, 10.37], "La29": [5.98, 12.24, 1.91], "La30": [2.01, 10.19, 2.5], "La31": [3.43, 8.63, 8.29], "La32": [8.11, 11.54, 11.41], "La33": [2.13, 7.06, 4.8], "La34": [10.29, 11.39, 1.76], "La35": [7.71, 8.82, 2.35], "La36": [10.36, 3.15, 7.88], "La37": [-0.37, 4.24, 4.38], "La38": [3.71, 0.06, 5.95], "La39": [1.65, 8.05, -0.76], "La40": [11.13, 1.39, 13.25], "La41": [5.23, 5.72, 7.16], "O42": [1.17, 5.24, 6.14], "O43": [2.45, 9.48, 10.27], "O44": [12.14, 3.35, 2.63], "O45": [11.56, 0.37, 2.9], "O46": [8.23, 8.19, 10.0], "O47": [8.9, 6.87, 1.99], "O48": [7.94, 10.94, 1.24], "O49": [3.11, 2.18, 4.97], "O50": [6.17, 7.51, 3.52], "O51": [9.06, 3.81, 4.53], "O52": [9.96, 8.45, 7.72], "O53": [3.01, 3.47, -1.06], "O54": [0.49, 11.49, 8.36], "O55": [11.73, 2.78, 5.99], "O56": [3.32, 5.66, 12.35], "O57": [7.86, 9.44, 5.2], "O58": [7.89, 3.63, 8.37], "O59": [12.2, 2.96, 12.01], "O60": [3.87, 10.55, 6.58], "O61": [8.89, 4.77, 11.01], "O62": [4.09, 3.99, 8.09], "O63": [3.13, -0.56, 2.32], "O64": [1.06, 5.76, 2.99], "O65": [2.44, 6.62, 9.32], "O66": [12.1, 9.8, 1.08], "O67": [0.66, 8.65, 3.91], "O68": [4.09, 7.48, 6.28], "O69": [7.37, 6.68, 6.79], "O70": [14.92, 13.98, 7.36], "O71": [5.76, 11.17, -0.53], "O72": [5.63, 9.57, 8.82], "O73": [6.71, 4.36, 2.62], "O74": [6.11, 1.62, 4.09], "O75": [6.79, 0.47, 10.48], "O76": [0.41, 5.54, 12.4], "O77": [6.54, 1.14, 1.19], "O78": [6.04, 3.55, 11.53], "O79": [8.99, 1.27, 6.81], "O80": [3.8, 0.0, 10.81], "O81": [11.52, 8.36, 10.23], "O82": [5.77, 0.56, 6.99], "O83": [5.76, 6.44, 9.47], "O84": [1.37, 8.42, 6.86], "O85": [6.38, 7.67, 0.53], "O86": [3.45, 2.61, 1.85], "O87": [8.81, 0.23, 3.98], "O88": [9.88, -0.66, 12.76], "O89": [10.21, 6.76, 4.59], "O90": [10.83, 11.43, 5.85], "O91": [6.04, 4.39, 5.48], "O92": [1.04, -0.39, 11.94], "O93": [3.31, 5.54, 3.1], "O94": [9.95, 1.72, 9.64], "O95": [3.49, 8.72, 3.54], "O96": [7.83, 11.25, 7.38], "O97": [8.86, 3.19, 0.67], "O98": [5.83, 11.22, 4.03], "O99": [3.31, 9.2, 0.62], "O100": [9.79, 9.47, 3.03], "O101": [9.72, 10.66, 9.73], "O102": [10.45, 5.44, 8.67], "O103": [0.71, 3.02, 8.91], "Ga105": [9.91, 8.84, 9.55]}}, {"charge": "0", "unpaired_electrons": 0, "lowest_of_the_charges_tried_at_fermi_levels": "above 0.81 eV and below 3.37 eV", "formation_energy_in_r2scan_ev": 2.33, "bonds_of_the_added_Ga": "O at 1.81, O at 1.84, O at 1.86, O at 1.87 Å", "unpaired_electrons_tried_in_either_method": [0], "starts": {"HSE06": 2, "r²SCAN": 21}, "largest_force_ev_per_angstrom": 0.031, "relaxed_positions_of_atoms_that_moved_over_0.15_angstrom": {"La1": [7.59, 5.49, 0.73], "La2": [9.94, 12.29, 7.96], "La4": [2.17, 3.08, 7.06], "La5": [11.15, 7.7, 2.16], "La6": [4.76, 2.25, -0.11], "La7": [8.05, 2.47, 10.68], "La9": [6.14, 8.29, 10.96], "La10": [7.62, 8.96, 7.53], "La11": [1.77, 1.19, 10.2], "La12": [5.2, 9.09, 4.98], "La13": [4.68, 3.64, 3.66], "La14": [8.23, 5.84, 9.01], "La15": [12.2, 7.03, 8.1], "La16": [10.45, 8.99, 5.29], "La17": [-0.49, 4.22, 10.77], "La18": [1.88, 1.24, 3.18], "La19": [7.05, 2.5, 6.43], "La20": [7.81, 5.86, 4.54], "La21": [7.9, 11.82, 5.07], "La22": [1.84, 4.49, 1.16], "La23": [5.26, -0.63, 9.03], "La24": [12.01, 10.96, 10.58], "La25": [4.4, 7.33, 1.78], "La26": [1.48, 10.77, 6.42], "La27": [3.6, 10.91, 11.69], "La28": [4.19, 4.69, 10.4], "La29": [5.99, 12.26, 1.94], "La30": [2.02, 10.18, 2.47], "La31": [3.43, 8.63, 8.27], "La32": [8.11, 11.54, 11.42], "La33": [2.15, 6.91, 4.63], "La34": [10.31, 11.41, 1.77], "La35": [7.72, 8.83, 2.37], "La36": [10.36, 3.13, 7.9], "La37": [-0.45, 4.26, 4.4], "La38": [3.75, 0.09, 5.94], "La39": [1.68, 8.07, -0.78], "La40": [11.14, 1.4, 13.26], "La41": [5.19, 5.71, 7.19], "O42": [1.17, 5.23, 6.09], "O43": [2.46, 9.49, 10.25], "O44": [12.09, 3.3, 2.69], "O45": [11.6, 0.33, 2.91], "O46": [8.25, 8.17, 9.99], "O47": [8.9, 6.87, 2.02], "O48": [7.95, 10.96, 1.26], "O49": [3.11, 2.18, 4.97], "O50": [6.2, 7.54, 3.54], "O51": [8.95, 3.74, 4.65], "O52": [9.97, 8.45, 7.72], "O53": [3.02, 3.46, -1.06], "O54": [0.51, 11.49, 8.38], "O55": [11.73, 2.76, 6.02], "O56": [3.31, 5.67, 12.36], "O57": [7.87, 9.44, 5.22], "O58": [7.9, 3.61, 8.37], "O59": [12.22, 2.98, 12.04], "O60": [3.9, 10.55, 6.58], "O61": [8.92, 4.76, 11.01], "O62": [4.02, 4.0, 8.13], "O63": [3.16, -0.55, 2.31], "O64": [0.75, 5.69, 2.97], "O65": [2.45, 6.64, 9.29], "O66": [12.11, 9.86, 1.02], "O67": [0.68, 8.55, 3.81], "O68": [4.07, 7.45, 6.27], "O69": [7.32, 6.68, 6.83], "O70": [14.94, 13.96, 7.36], "O71": [5.78, 11.15, -0.55], "O72": [5.64, 9.55, 8.81], "O73": [6.74, 4.38, 2.63], "O74": [6.13, 1.59, 4.09], "O75": [6.81, 0.46, 10.48], "O76": [0.43, 5.57, 12.37], "O77": [6.54, 1.14, 1.19], "O78": [6.04, 3.55, 11.55], "O79": [9.04, 1.24, 6.83], "O80": [3.82, 0.0, 10.82], "O81": [11.54, 8.35, 10.21], "O82": [5.81, 0.57, 6.98], "O83": [5.78, 6.4, 9.5], "O84": [1.34, 8.44, 6.82], "O85": [6.43, 7.67, 0.53], "O86": [3.42, 2.63, 1.87], "O87": [8.83, 0.24, 3.99], "O88": [9.88, -0.64, 12.77], "O89": [10.07, 6.74, 4.73], "O90": [10.88, 11.41, 5.85], "O91": [6.0, 4.39, 5.52], "O92": [1.06, -0.39, 11.95], "O93": [3.52, 5.57, 3.06], "O94": [9.95, 1.7, 9.67], "O95": [3.5, 8.71, 3.51], "O96": [7.85, 11.25, 7.39], "O97": [8.87, 3.2, 0.69], "O98": [5.85, 11.21, 4.04], "O99": [3.31, 9.22, 0.6], "O100": [9.79, 9.51, 3.06], "O101": [9.73, 10.65, 9.75], "O102": [10.47, 5.44, 8.66], "O103": [0.71, 3.0, 8.93], "Ga105": [9.93, 8.83, 9.55]}}, {"charge": "−1", "unpaired_electrons": 1, "carriers": "on or beside the defect", "formation_energy_in_r2scan_ev": 5.93, "correction_included_in_hse06_ev": 0.19, "bonds_of_the_added_Ga": "O at 1.83, O at 1.83, O at 1.91 Å", "atoms_with_most_spin": [{"atom": "Ga105", "spin": 0.49}], "other_minima": [{"uncorrected_energy_over_this_in_hse06_ev": -0.12, "unpaired_electrons": 1, "carriers": "some trapped elsewhere in the film"}], "unpaired_electrons_tried_in_either_method": [1], "starts": {"HSE06": 3, "r²SCAN": 27}, "largest_force_ev_per_angstrom": 0.016, "relaxed_positions_of_atoms_that_moved_over_0.15_angstrom": {"La1": [7.68, 5.43, 0.77], "La2": [9.96, 12.25, 7.99], "La3": [7.99, 2.34, 2.89], "La4": [2.13, 3.11, 7.07], "La5": [11.24, 7.66, 2.13], "La6": [4.77, 2.16, -0.13], "La7": [8.08, 2.41, 10.74], "La8": [10.8, 0.75, 5.2], "La9": [5.99, 8.25, 11.04], "La10": [7.95, 8.97, 7.71], "La11": [1.73, 1.12, 10.18], "La12": [5.34, 9.07, 5.01], "La13": [4.74, 3.61, 3.7], "La14": [8.19, 5.78, 9.09], "La15": [12.01, 7.2, 8.1], "La16": [10.49, 9.04, 5.22], "La17": [-0.42, 4.25, 10.73], "La18": [1.92, 1.22, 3.19], "La19": [6.96, 2.46, 6.57], "La20": [7.88, 5.85, 4.59], "La21": [7.9, 11.84, 5.09], "La22": [1.89, 4.44, 1.14], "La23": [5.29, -0.79, 9.08], "La24": [12.02, 10.92, 10.59], "La25": [4.5, 7.27, 1.78], "La26": [1.57, 10.88, 6.56], "La27": [3.6, 10.85, 11.68], "La28": [4.23, 4.6, 10.4], "La29": [5.98, 12.25, 1.98], "La30": [2.04, 10.23, 2.63], "La31": [3.46, 8.56, 8.27], "La32": [8.11, 11.54, 11.49], "La33": [2.24, 6.9, 4.65], "La34": [10.37, 11.4, 1.74], "La35": [7.82, 8.8, 2.27], "La36": [10.34, 3.11, 7.91], "La37": [-0.41, 4.28, 4.4], "La38": [3.77, 0.09, 5.99], "La39": [1.79, 8.01, -0.82], "La40": [11.17, 1.4, 13.27], "La41": [5.23, 5.72, 7.22], "O42": [1.18, 5.26, 6.09], "O43": [2.41, 9.5, 10.18], "O44": [12.14, 3.26, 2.7], "O45": [11.64, 0.28, 2.97], "O46": [8.24, 8.0, 10.05], "O47": [9.02, 6.84, 1.92], "O48": [7.91, 11.03, 1.4], "O49": [3.13, 2.19, 5.0], "O50": [6.33, 7.54, 3.54], "O51": [9.05, 3.77, 4.64], "O52": [10.15, 8.43, 7.43], "O53": [3.03, 3.38, -1.06], "O54": [0.52, 11.56, 8.48], "O55": [11.74, 2.77, 6.05], "O56": [3.37, 5.55, 12.41], "O57": [7.97, 9.5, 5.25], "O58": [7.89, 3.54, 8.44], "O59": [12.21, 2.98, 12.04], "O60": [4.0, 10.58, 6.65], "O61": [9.0, 4.68, 11.04], "O62": [4.08, 3.94, 8.11], "O63": [3.13, -0.64, 2.32], "O64": [0.85, 5.67, 2.96], "O65": [2.48, 6.63, 9.32], "O66": [12.39, 9.93, 1.01], "O67": [0.78, 8.54, 3.81], "O68": [4.12, 7.43, 6.22], "O69": [7.36, 6.7, 6.89], "O70": [14.74, 13.89, 7.32], "O71": [5.81, 11.23, -0.53], "O72": [5.7, 9.49, 8.87], "O73": [6.79, 4.37, 2.68], "O74": [6.19, 1.55, 4.23], "O75": [6.8, 0.43, 10.56], "O76": [0.53, 5.54, 12.37], "O77": [6.53, 1.17, 1.28], "O78": [6.07, 3.47, 11.55], "O79": [8.99, 1.2, 6.85], "O80": [3.79, -0.08, 10.79], "O81": [11.51, 8.23, 10.29], "O82": [5.76, 0.54, 7.1], "O83": [5.77, 6.31, 9.55], "O84": [1.48, 8.55, 6.91], "O85": [6.52, 7.59, 0.55], "O86": [3.47, 2.57, 1.9], "O87": [8.91, 0.21, 4.0], "O88": [9.91, -0.63, 12.77], "O89": [10.11, 6.74, 4.62], "O90": [10.98, 11.45, 5.91], "O91": [6.05, 4.38, 5.57], "O92": [1.06, -0.42, 11.98], "O93": [3.62, 5.56, 3.15], "O94": [9.95, 1.66, 9.67], "O95": [3.63, 8.72, 3.44], "O96": [7.89, 11.25, 7.42], "O97": [8.89, 3.15, 0.76], "O98": [5.83, 11.23, 4.11], "O99": [3.81, 9.05, 0.12], "O100": [9.89, 9.48, 2.93], "O101": [9.65, 10.51, 9.78], "O102": [10.45, 5.41, 8.63], "O103": [0.7, 2.98, 8.94], "O104": [2.0, 11.92, 4.44], "Ga105": [9.79, 8.79, 10.62]}}, {"charge": "−2", "unpaired_electrons": 0, "carriers": "on or beside the defect", "lowest_of_the_charges_tried_at_fermi_levels": "above 3.37 eV", "formation_energy_in_r2scan_ev": 7.61, "correction_included_in_hse06_ev": 0.47, "bonds_of_the_added_Ga": "O at 1.95, O at 1.95, O at 2.06 Å", "unpaired_electrons_tried_in_either_method": [0, 2], "starts": {"HSE06": 1, "r²SCAN": 42}, "largest_force_ev_per_angstrom": 0.024, "relaxed_positions_of_atoms_that_moved_over_0.15_angstrom": {"La1": [7.7, 5.45, 0.66], "La2": [9.96, 12.17, 7.85], "La4": [2.24, 3.11, 7.09], "La5": [11.2, 7.68, 2.18], "La6": [4.83, 2.24, -0.09], "La7": [8.12, 2.45, 10.62], "La9": [5.98, 8.11, 10.86], "La10": [7.7, 9.05, 7.66], "La11": [1.9, 1.22, 10.23], "La12": [5.29, 9.09, 5.04], "La13": [4.72, 3.62, 3.7], "La14": [8.41, 5.83, 8.97], "La15": [12.02, 6.95, 7.92], "La16": [10.32, 8.95, 5.24], "La17": [-0.21, 4.36, 10.63], "La18": [1.91, 1.22, 3.17], "La19": [7.19, 2.54, 6.36], "La20": [7.82, 5.85, 4.52], "La21": [7.91, 11.85, 5.0], "La22": [1.87, 4.49, 1.19], "La23": [5.24, -0.49, 8.97], "La24": [11.94, 11.11, 10.45], "La25": [4.45, 7.31, 1.84], "La26": [1.43, 10.54, 6.17], "La27": [3.59, 10.84, 11.66], "La28": [4.31, 4.75, 10.47], "La30": [2.06, 10.15, 2.45], "La32": [8.06, 11.43, 11.34], "La33": [2.21, 6.92, 4.68], "La34": [10.34, 11.37, 1.68], "La35": [7.74, 8.8, 2.25], "La36": [10.45, 2.94, 7.92], "La37": [-0.42, 4.21, 4.42], "La38": [3.78, 0.08, 5.94], "La39": [1.79, 7.99, -0.79], "La40": [11.15, 1.45, 13.19], "La41": [5.3, 5.78, 7.29], "O42": [1.22, 5.15, 6.04], "O43": [2.17, 9.5, 10.28], "O44": [12.07, 3.25, 2.69], "O45": [11.64, 0.27, 2.84], "O46": [8.14, 8.19, 9.91], "O47": [8.93, 6.84, 2.02], "O48": [7.98, 10.94, 1.21], "O49": [3.13, 2.18, 4.99], "O50": [6.27, 7.56, 3.55], "O51": [8.92, 3.68, 4.67], "O52": [10.01, 8.43, 7.73], "O53": [3.13, 3.45, -1.07], "O54": [0.55, 11.33, 8.14], "O55": [11.78, 2.7, 5.97], "O56": [3.36, 5.59, 12.5], "O57": [7.93, 9.49, 5.22], "O58": [8.04, 3.5, 8.34], "O59": [12.3, 3.02, 12.04], "O60": [3.88, 10.62, 6.5], "O61": [9.11, 4.72, 10.95], "O62": [3.92, 4.21, 8.2], "O63": [3.15, -0.55, 2.24], "O64": [0.8, 5.68, 3.04], "O65": [3.96, 7.33, 9.98], "O66": [12.15, 9.77, 1.07], "O67": [0.72, 8.62, 3.92], "O69": [7.38, 6.78, 6.8], "O70": [15.32, 14.04, 7.48], "O71": [5.74, 11.06, -0.48], "O72": [5.62, 9.65, 8.79], "O73": [6.77, 4.38, 2.61], "O74": [6.14, 1.59, 4.02], "O75": [6.75, 0.5, 10.5], "O76": [0.49, 5.56, 12.51], "O77": [6.56, 1.07, 1.16], "O78": [6.15, 3.5, 11.6], "O79": [9.1, 1.16, 6.75], "O80": [3.86, -0.07, 10.89], "O81": [13.03, 6.39, 9.83], "O82": [5.89, 0.63, 6.87], "O83": [6.2, 5.93, 9.52], "O84": [1.45, 8.31, 6.81], "O85": [6.44, 7.58, 0.51], "O86": [3.44, 2.63, 1.9], "O87": [8.87, 0.24, 3.9], "O88": [9.84, -0.65, 12.71], "O89": [10.08, 6.67, 4.76], "O90": [10.84, 11.34, 5.7], "O91": [6.03, 4.42, 5.56], "O92": [1.04, -0.35, 11.89], "O93": [3.59, 5.59, 3.17], "O94": [9.96, 1.45, 9.69], "O95": [3.55, 8.71, 3.58], "O96": [7.8, 11.31, 7.34], "O97": [8.88, 3.17, 0.67], "O98": [5.85, 11.21, 4.01], "O99": [3.35, 9.2, 0.67], "O100": [9.79, 9.47, 2.98], "O101": [9.63, 10.6, 9.65], "O102": [10.57, 5.22, 8.41], "O103": [0.77, 2.77, 8.87], "Ga105": [10.01, 8.69, 9.77]}}]}